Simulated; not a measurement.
{"formula": "Cs2Ag2TiS4", "space_group": "P4_2/mcm", "property": "band gap under pressure", "method": {"name": "r²SCAN+rVV10, from cells of slightly less and more volume with the shape and atoms relaxed, at 0 K", "program": "dft", "known_error": "In our tests of r²SCAN on nine mostly stiff crystals without moments, the gap's dE/d ln V was on average 1.0 eV from the measured one and its dE/dP 7 meV per GPa, though a soft crystal's error per GPa can be many times that."}, "notes": ["The remaining notes are on the crystal's structure and ground state.", "r²SCAN+rVV10 puts Cu's and Ag's filled d levels too high, so such a compound's gap is typically 0.6 to 1.1 eV too narrow, and can close."], "caution": "Some of these results are doubtful; see the notes after them.", "structure": {"cell": {"a": 6.005, "c": 13.597}, "sites": [["Cs", "4i", 0.2714, 0.2714, 0], ["Ag", "4e", 0, 0.5, 0.25], ["Ti", "2b", 0, 0, 0.25], ["S", "8o", 0.2158, 0.2158, 0.3513]], "relaxed_in": "r²SCAN+rVV10", "starting_structure": "a measured one from the Crystallography Open Database"}, "values": {"gap_slope_with_pressure_meV_per_GPa": -36.9, "gap_slope_with_log_volume_eV": 1.1, "least_direct_gap_slope_with_log_volume_eV": 0.63, "hydrostatic_bulk_modulus_GPa": 29.9}, "ground_state": {"method": "r²SCAN+rVV10", "program": "dft", "energy_above_hull_meV_per_atom": 0, "band_gap_eV": 1.75, "magnetic_order": "none"}, "notes_on_the_results": {"notes": ["With 2% less and more volume (steps of 0.02 in ln V), and the shape and atoms relaxed, the pressure changes by +0.64 and −0.56 GPa, which is a bulk modulus of 29.9 GPa. Each 1% of volume changes a by 0.27% and c by 0.47%.", "The r²SCAN+rVV10 gap changes by −22 meV when squeezed and by +22 meV when stretched, so dE/d ln V is 1.10 eV and dE/dP is −36.9 meV per GPa.", "The least direct gap changes by −12 meV when squeezed and by +13 meV when stretched, so its dE/d ln V is 0.63 eV and its dE/dP is −21.1 meV per GPa.", "A slope of under 1 eV in the volume is within the method's error, so even its sign is unsure."]}, "run_times": {"this_property": ["r²SCAN+rVV10 relaxation in a fixed cell, 5 runs (18 atoms, 72 k-points): from 14 s (2 steps) to 18 s (3 steps) on 16 vCPUs (AMD EPYC), summing to 78 s.", "r²SCAN+rVV10 single point with band energies, 3 runs (18 atoms, 18 k-points, bands at 46 k-points): 11 to 12 s each on 16 vCPUs (AMD EPYC), summing to 34 s.", "Together these used 30 vCPU-minutes."]}}